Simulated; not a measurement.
{"formula": "K2PaF7", "space_group": "C2/c", "property": "surface energy and band edges", "of": {"face": "(0 0 1)", "termination": "half a plane of F, with half a plane of F at 0.89 Å and F at 1.42 Å beneath it as cut"}, "method": {"name": "r²SCAN on a slab, with HSE06 for the band edges that are marked so", "program": "dft", "known_error": "In our tests on ten faces, ionisation energies were on average 0.4 eV off in HSE06 and 0.8 in r²SCAN, and up to 1.1 and 1.7 too low (MgO), and seven faces' affinities 0.3 and 0.4 eV off on average, and up to 0.9 and 1.2; the surface energy is untested."}, "notes": ["The band edges are the crystal's own, and leave out the face's states in the gap.", "The cut isn't flat, but goes round some atoms.", "The cut breaks 26.1 K–F (2.72 to 3.44 Å) and 4.4 Pa–F (2.50 Å) bonds per nm², for the two new faces together.", "The slab is bare and stoichiometric. A learned potential (PET-OMat) chose its cut and starting positions, from which r²SCAN relaxed it, with its middle held. A reconstruction may have been missed.", "The remaining notes are on the crystal's structure and ground state.", "Few compounds of Pa have been made, so a missing competing phase is likelier than usual.", "Where empty 5f levels set the gap, that in r²SCAN can be far narrower than a hybrid functional's, and we haven't tested it against measurement.", "With spin–orbit coupling a gap in r²SCAN is usually too narrow, so it needn't be nearer the real one than the gap without."], "structure": {"cell": {"a": 13.697, "b": 6.71, "c": 8.14, "beta": 125.32}, "sites": [["K", "8f", 0.1758, 0.008, 0.2479], ["Pa", "4e", 0, 0.5243, 0.25], ["F", "4e", 0, 0.8516, 0.25], ["F", "8f", 0.0766, 0.3647, 0.068], ["F", "8f", 0.1142, 0.2768, 0.4342], ["F", "8f", 0.1783, 0.3828, 0.8539]], "relaxed_in": "r²SCAN", "starting_structure": "a measured one from the Crystallography Open Database", "slab": {"atoms": 60, "thickness_A": 19.9, "surface_cell": {"a": 6.71, "b": 7.63, "gamma": 116.1}}}, "values": {"surface_energy_J_per_m2": 0.26, "ionisation_energy_eV": 9.52, "electron_affinity_eV": 4.89, "ionisation_energy_hse06_eV": 10.66, "electron_affinity_hse06_eV": 4.3, "gap_at_face_eV": 4.53, "filled_surface_states_above_valence_top_eV": 0.1, "tensile_surface_stress_averaged_over_directions_N_per_m": 0.0, "outer_atoms_move_out_from_slab_middle_A": {"F": -0.23}}, "ground_state": {"method": "r²SCAN", "program": "dft", "energy_above_hull_meV_per_atom": 0, "magnetic_order": "none"}, "notes_on_the_results": {"notes": ["The values leave out spin–orbit coupling, which takes the crystal's gap from 4.63 to 4.31 eV, and can move both band edges."]}, "run_times": {"this_property": ["The learned potential PET-OMat, first guess at the structure, which DFT may not use (20 atoms): 10 s on 4 vCPUs (Intel Xeon).", "The learned potential PET-OMat, screening and relaxations of candidate slabs, 3 runs (at most 128 atoms): from 2.7 min (1 face) to 9.0 min (15 faces) on 16 vCPUs, summing to 15 min.", "r²SCAN relaxation in a fixed cell, 6 runs (cell with vacuum): from 33 s (40 atoms, 9 k-points, 7 steps) to 61 s (100 atoms, 6 k-points, 6 steps) on 16 vCPUs (AMD EPYC), summing to 4.1 min.", "r²SCAN single point, 7 runs (cell with vacuum): from 13 s (40 atoms, 9 k-points) to 41 s (100 atoms, 6 k-points) on 16 vCPUs (AMD EPYC), summing to 2.7 min.", "r²SCAN single point, 5 runs: from 15 s (20 atoms, 36 k-points) to 38 s (40 atoms, 4 k-points, cell with vacuum) on 4 vCPUs, summing to 2.0 min.", "r²SCAN single point with band energies, 3 runs (cell with vacuum): from 39 s (60 atoms, 9 k-points, bands at 20 k-points) to 72 s (100 atoms, 6 k-points, bands at 14 k-points) on 16 vCPUs (AMD EPYC), summing to 2.5 min.", "r²SCAN single point with band energies (20 atoms, 3×3×3 k-mesh, bands at 1 k-point): 10 s on 4 vCPUs (Intel Xeon).", "HSE06 single point with band energies (20 atoms, 3×3×3 k-mesh, bands at 6 k-points): 2.2 min on 16 vCPUs (AMD EPYC).", "HSE06 single point, 3 runs (4 k-points, cell with vacuum): from 10 min (40 atoms) to 59 min (60 atoms) on 16 vCPUs (AMD EPYC), summing to 81 min.", "Together these used 29 vCPU-hours.", "These runs were for 3 cuts of its faces together."]}}